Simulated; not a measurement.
{"formula": "MnPd4Cu2Te", "space_group": "R-3m", "property": "orbital make-up of the electronic states", "method": {"name": "r²SCAN, with Löwdin's projections of the states", "program": "our DFT code", "known_error": "In our tests on 61 crystals, our DFT code and VASP agreed within 0.05 eV on a centre and 1 point on a share nine times in ten, but another choice of orbitals often changes a share by 10 to 60% of itself, and typically moves a centre by 0.1 eV, or by 0.3 for an early metal's d and 0.7 for a metal's p."}, "notes": ["Our DFT code projects the states on free atoms' orbitals, made orthogonal by Löwdin's method, and our own script averages over energy, so counts and shares are approximate.", "A shell's centre is the mean energy of the middle 80% of its filled states, over all its element's atoms, and its marks are the means around their 10% and 90% points. Its count includes its share of the bonds, so a formally empty shell has one too.", "Energies are from the Fermi level, and states are counted down to −12 eV, or −17 for Te 5s and Te 5p. A shell may have gaps between its marks, so its centre is a mean and needn't be a level. Weight in a distant band can pull a mark far out, and the centre too.", "Densities of states are of both spins, and are converged to about 5%, except beside narrow peaks and in dips. Those at the Fermi level are averaged over about 0.1 eV, so beside a steep edge they take in its tail.", "The rest of the states lies in shells that aren't named, such as most elements' outer s, or in no orbital, as between the atoms. Most metals' empty p shells aren't projected on, so their neighbours' counts and shares take in part of that weight.", "These states are calculated without spin–orbit coupling, which would split Te 5p.", "The remaining notes are on the crystal's structure and ground state.", "r²SCAN can give a metal moments that are too large, or that the real one lacks, and can choose the wrong order."], "caution": "The crystal's structure or ground state is in some doubt; see the notes after the results.", "values": {"filled_shells": {"Mn 3d": {"electrons_per_atom": 5.4, "centre_eV": -3.21, "lower_mark_eV": -4.8, "upper_mark_eV": -1.5}, "Pd 4d": {"electrons_per_atom": 9.4, "centre_eV": -3.13, "lower_mark_eV": -5.0, "upper_mark_eV": -1.3}, "Cu 3d": {"electrons_per_atom": 9.8, "centre_eV": -2.35, "lower_mark_eV": -3.9, "upper_mark_eV": -1.4}, "Te 5s": {"electrons_per_atom": 1.7, "centre_eV": -12.58, "lower_mark_eV": -13.5, "upper_mark_eV": -4.3}, "Te 5p": {"electrons_per_atom": 4.2, "centre_eV": -4.97, "lower_mark_eV": -7.0, "upper_mark_eV": -0.7}}, "states_at_the_fermi_level_per_eV_per_atom": 0.35, "mean_states_per_eV_per_atom_in_ranges_from_the_fermi_level": {"−1.5 to 0 eV": 0.82, "−0.3 to 0 eV": 0.45, "0 to 0.3 eV": 0.31, "0 to 1.5 eV": 0.33}, "shares_at_the_fermi_level_percent": {"Pd 4d": 37, "Te 5p": 16, "Cu 3d": 9, "Mn 3d": 6, "Te 5s": 2, "the rest": 30}, "states_at_the_fermi_level_per_eV_per_atom_of_its_element": {"Mn 3d": 0.17, "Pd 4d": 0.26, "Cu 3d": 0.12, "Te 5s": 0.053, "Te 5p": 0.45}}, "structure": {"cell": {"a": 4.37, "c": 22.151}, "sites": [["Mn", "3a", 0, 0, 0], ["Pd", "6c", 0, 0, 0.1194], ["Pd", "6c", 0, 0, 0.376], ["Cu", "6c", 0, 0, 0.26], ["Te", "3b", 0, 0, 0.5]], "relaxed_in": "r²SCAN", "starting_structure": "a calculated one from the Alexandria database"}, "ground_state": {"method": "r²SCAN", "program": "our DFT code", "energy_above_hull_meV_per_atom": 83, "magnetic_order": "antiferromagnetic", "kind_of_order_is_decided_in_this_method": false}, "notes_on_the_results": {"notes": ["Within 1.5 eV of the Fermi level the density of states, per eV and atom and averaged over about 0.1 eV, is highest (2.58) at −1.45 eV. Within 1.5 eV of the Fermi level it is lowest (0.30) at +0.35 eV.", "The remaining notes are on the crystal's structure and ground state.", "The magnetic order is undecided, since the lowest states are too close to rank with confidence."]}, "run_times": {"this_property": ["Our DFT code, r²SCAN single point with density of states (16 atoms, 10×10×10 k-mesh, 17×17×17 k-mesh for the density of states, spin-polarised): 3.2 min on 16 vCPUs (AMD EPYC)."]}}